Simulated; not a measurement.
{"formula": "Sr2PdSb3", "space_group": "Pmm2", "property": "electric field gradients and quadrupole couplings", "method": {"name": "r²SCAN+rVV10", "program": "our DFT code", "known_error": "In our tests on 74 crystals, 83 quadrupole couplings of various elements lay typically 10% from the measured ones, and within 25% four times in five, though small ones can be far off."}, "notes": ["The gradients are for atoms at rest. Vzz is the tensor's principal value of largest size. A coupling is the size of eQVzz/h, for the isotope's tabulated quadrupole moment Q (Stone, IAEA, INDC(NDS)-0833, 2021). A site's number counts its element's sites in the structure's order.", "Spin–orbit coupling is left out, which can move the gradients at and beside Sb. In our tests it moved some heavy elements' by next to nothing, and Bi's in Bi₂Se₃ by over half.", "The gradient at Pd is what is left of large parts that cancel. In our repeats of gradients over 0.3 × 10²¹ V/m² that passed our other checks, our DFT code's and VASP's sizes differed by over a quarter at 3 of 36 sites of Pd and 12 of 55 of Pt."], "caution": "Some of these results are doubtful; see the notes after them.", "structure": {"cell": {"a": 4.484, "b": 4.768, "c": 8.426}, "sites": [["Sr", "1a", 0, 0, 0], ["Sr", "1b", 0, 0.5, 0.4864], ["Pd", "1c", 0.5, 0, 0.308], ["Sb", "1c", 0.5, 0, 0.6152], ["Sb", "1d", 0.5, 0.5, 0.1859], ["Sb", "1d", 0.5, 0.5, 0.82]], "relaxed_in": "r²SCAN+rVV10", "starting_structure": "a calculated one from the Alexandria database"}, "values": {"sites": {"Sr1": {"Vzz_1e21_V_per_m2": -0.31, "asymmetry": 0.62, "isotope": "87Sr", "quadrupole_coupling_size_MHz": 2.29, "highest_NQR_line_MHz": 0.37}, "Sr2": {"Vzz_1e21_V_per_m2": -1.98, "asymmetry": 0.31, "isotope": "87Sr", "quadrupole_coupling_size_MHz": 14.6, "highest_NQR_line_MHz": 2.42}, "Pd": {"Vzz_1e21_V_per_m2": -8.51, "asymmetry": 0.65, "isotope": "105Pd", "quadrupole_coupling_size_MHz": 136, "highest_NQR_line_MHz": 38.1}, "Sb1": {"Vzz_1e21_V_per_m2": -25.4, "asymmetry": 0.39, "Vzz_axis": "along a", "isotope": "121Sb", "quadrupole_coupling_size_MHz": 333, "highest_NQR_line_MHz": 97.3}, "Sb2": {"Vzz_1e21_V_per_m2": 15.2, "asymmetry": 0.13, "Vzz_axis": "along c", "isotope": "121Sb", "quadrupole_coupling_size_MHz": 200, "highest_NQR_line_MHz": 59.8}, "Sb3": {"Vzz_1e21_V_per_m2": -27.9, "asymmetry": 0.19, "Vzz_axis": "along a", "isotope": "121Sb", "quadrupole_coupling_size_MHz": 367, "highest_NQR_line_MHz": 109}}}, "ground_state": {"method": "r²SCAN+rVV10", "program": "our DFT code", "energy_above_hull_meV_per_atom": 120, "magnetic_order": "none"}, "notes_on_the_results": {"notes": ["By Löwdin's projections, Sb1's p orbital along the axis of Vzz holds 1.37 electrons, and the two across it 1.05 each on average; Sb2's p orbital along the axis of Vzz holds 1.10 electrons, and the two across it 1.30 each on average; Sb3's p orbital along the axis of Vzz holds 1.37 electrons, and the two across it 1.03 each on average. These counts move charge from anions to cations, so they compare only between sites with like neighbours, and to about 0.03 electron. In our tests such counts followed large changes of a gradient, but not always those of about 10%.", "At Sr1, Sr2 and Pd, a coarser mesh of k-points may change the gradient by up to a quarter, or by 0.04 × 10²¹ V/m² where it is small."]}, "run_times": {"this_property": ["Our DFT code, r²SCAN+rVV10 single point with electric field gradients, 2 runs (6 atoms): 21 s (2,184 k-points) and 21 s (980 k-points) on 16 vCPUs.", "Our DFT code, r²SCAN+rVV10 single point (6 atoms, 500 k-points): 55 s on 4 vCPUs (Intel Xeon).", "Together these used 15 vCPU-minutes."]}}